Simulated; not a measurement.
{"formula": "CeRhAs", "space_group": "Pnma", "property": "a calculation that gave no result", "of": "relaxed structure and ground state", "method": {"name": "r²SCAN0", "program": "The DFT code and perhaps", "in_general": "The crystal is relaxed with density functional theory in a plane-wave PAW code, using r²SCAN0, a hybrid of r²SCAN with a quarter of exact exchange, with spin. DFT starts from a learned potential's guess (PET-MAD or PET-OMat) where that lies near the starting structure, and from the starting structure too where the guess goes far. A few collinear magnetic orders are tried wherever a moment survives, and the relaxation keeps the starting symmetry unless such an order lowers it. All this is at 0 K, for perfectly ordered crystals, without zero-point energy, spin–orbit coupling, a Hubbard U or long-range dispersion forces. Here r²SCAN relaxes each crystal first and searches its magnetic orders. r²SCAN0 then relaxes it again on a coarser k-mesh, and its energy is corrected to the usual mesh by the change that r²SCAN shows between the two. In HSE06, where we tested it, that leaves an error of about 2 meV per atom in an insulator, and up to 20 in a metal. Where both functionals give a crystal no moments and a gap of over 0.15 eV, and r²SCAN shows that the coarser mesh displaces its structure, that is corrected in the same way."}, "notes": ["Its times may leave out other runs that it had begun."], "structure": {"relaxed_in": null, "starting_structure": "a measured one from the Crystallography Open Database", "before_relaxation": {"space_group": "Pnma", "cell": {"a": 7.535, "b": 4.308, "c": 7.365}, "sites": [["Ce", "4c", 0.0018, 0.25, 0.2278], ["Rh", "4c", 0.2212, 0.25, 0.5758], ["As", "4c", 0.2639, 0.25, 0.9125]]}}, "notes_on_the_results": {"notes": ["It was stopped before it finished."]}, "run_times": {"this_calculation": ["r²SCAN single point, 12 runs (12 atoms): from 40 s (144 k-points, light settings) to 4.7 min (144 k-points, spin-polarised, light settings) on 4 vCPUs (AMD EPYC), summing to 26 min.", "r²SCAN single point, 13 runs: from 37 s (12 atoms, 400 k-points) to 4.8 min (24 atoms, 192 k-points, spin-polarised) on 16 vCPUs (AMD EPYC), summing to 28 min.", "r²SCAN relaxation, 5 runs (spin-polarised): from 3.0 min (12 atoms, 60 k-points, 11 steps) to 19 min (24 atoms, 192 k-points, 9 steps) on 16 vCPUs (AMD EPYC), summing to 40 min.", "r²SCAN0 single point, 2 runs (24 atoms, 3×3×3 k-mesh, spin-polarised): 63 min to 4.0 h each on 32 vCPUs (AMD EPYC).", "r²SCAN0 single point (12 atoms, 54 k-points): 2.7 min on 16 vCPUs (Intel Xeon).", "PBEsol+U single point, with its SCF unconverged (24 atoms, 6 k-points, spin-polarised): 2.7 min on 4 vCPUs (AMD EPYC).", "PBEsol+U single point, 2 runs (24 atoms, 6 k-points, spin-polarised): 2.6 to 9.3 min each on 4 vCPUs (AMD EPYC).", "PBEsol+U search for the lowest filling of the orbitals (24 atoms, 6 k-points, spin-polarised, light settings): 3.3 min on 4 vCPUs (AMD EPYC).", "r²SCAN0 relaxation, unfinished (24 atoms, 3×3×3 k-mesh, spin-polarised): 10 h on 32 vCPUs (AMD EPYC).", "Together these used 503 vCPU-hours."]}}